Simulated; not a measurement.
{"formula": "ZrF4", "space_group": "P2_1/c", "property": "effective masses", "method": {"name": "r²SCAN without spin–orbit coupling or phonons, as the bare bands' conductivity masses, averaged over each edge's carriers at 300 K", "program": "The DFT code and BoltzTraP2 26.3.1"}, "notes": ["A carrier's mass is the harmonic mean over directions.", "The distance to the next band is the least at one k-point, among the states within 0.1 eV of the edge.", "Coordinates of k are in the reciprocal axes of the conventional cell.", "The remaining notes are on the crystal's structure and ground state.", "The measured crystal that matches it was made under high pressure, and may be only metastable at normal pressure.", "The gap of a halide in r²SCAN is typically 25 to 35% too narrow, by our tests."], "caution": "Some of these results are doubtful; see the notes after them.", "values": {"electron_mass_mₑ": 2.9, "electron_masses_by_direction_mₑ": {"along b": 2.2, "at 2° from a": 2.5, "at 2° from the normal to the ab plane": 5.6}, "electron_density_of_states_mass_mₑ": 3.0, "effective_density_of_conduction_states_at_300_K_per_cm3": 1.3e+20, "conduction_bottom_at": "Γ", "distance_to_the_next_conduction_band_eV": 0.03, "hole_mass_mₑ": 12, "hole_masses_by_direction_mₑ": {"at 8° from the normal to the ab plane": 6.8, "along b": 20, "at 8° from a": 21}, "hole_density_of_states_mass_mₑ": 26, "effective_density_of_valence_states_at_300_K_per_cm3": 3.4e+21, "valence_top_at": "near k = (0.24, 0.28, 0.07)", "distance_to_the_next_valence_band_eV": 0.0}, "structure": {"cell": {"a": 5.589, "b": 5.602, "c": 7.981, "beta": 105.93}, "sites": [["Zr", "4e", 0.2117, 0.1667, 0.1698], ["F", "4e", 0.0052, 0.0398, 0.7086], ["F", "4e", 0.1413, 0.6579, 0.5214], ["F", "4e", 0.3132, 0.2407, 0.4522], ["F", "4e", 0.4826, 0.0422, 0.7348]], "relaxed_in": "r²SCAN", "starting_structure": "a measured one from the Crystallography Open Database"}, "ground_state": {"method": "r²SCAN", "program": "dft", "energy_above_hull_meV_per_atom": 0, "magnetic_order": "none"}, "notes_on_the_results": {"notes": ["HSE06 puts the valence top at zone-boundary point k = (0, 0.5, 0.5), so the holes' masses may differ from these."], "on_the_method": {"known_error": "We have no test on bands as narrow as its holes', whose masses depend strongly on the functional, and whose real carriers often hop as small polarons, while in our tests the electrons' masses of 12 semiconductors were 8% off HSE06's."}}, "run_times": {"this_property": ["r²SCAN single point with band energies, 5 runs (20 atoms, 40 k-points): from 13 s to 37 s (both of those: bands at 320 k-points) on 16 vCPUs, summing to 2.0 min.", "r²SCAN single point with band energies (20 atoms, 40 k-points, bands at 1 k-point): 14 s on 4 vCPUs (AMD EPYC).", "BoltzTraP2, band interpolation and Boltzmann transport (20 atoms, 12 bands, 444 irreducible k-points): 9 s on 4 vCPUs (Intel Xeon).", "Together these used 33 vCPU-minutes."]}}